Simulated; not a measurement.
{"material": "AlN with Sc on 41.7% of the cation sites, with the dopants in quasi-random arrangement 2, stress-free", "wanted": "its permittivity, stiffness and piezoelectric constants", "series": ["AlN with 20 Sc on cation sites, in a cell of 48 formula units, stress-free: the dopants' arrangement changes", "AlN with n Sc on cation sites, in a cell of 48 formula units, with the dopants in quasi-random arrangement 2, stress-free: the number n changes"], "method": "Plane-wave PAW DFT in our DFT code, at 0 K, in a neutral periodic cell of 48 formula units, Al28Sc20N48, with a smooth cutoff centred at 570 eV (510 in HSE06). Structures were searched with the learned potential PET-MAD, and relaxed on the forces of r²SCAN+rVV10. The cations are in one fixed quasi-random arrangement. The cell's a and c are relaxed, and it keeps its hexagonal shape. Values in r²SCAN, PBEsol, LDA and HSE06 are each relaxed again in that functional, on its own lattice. Gaps are between the last filled and the first empty level on four k-points that include Γ, after a search for lower electronic states. Optical permittivities and Born charges are by perturbation theory, on k-points that our DFT code refines. The ions' harmonic response, the stiffness and the Berry phases are by finite differences on the k-point (¼, ¼, ¼), and in HSE06 on those four points.", "definitions": "Permittivities are relative and at fixed strain, stiffnesses are at fixed field, and piezoelectric constants are the proper ones. All are those of one domain, with no part from moving walls, hopping defects or a change of phase. Axis 3 is c, from a cation to the anion that it bonds along c, and the tensors are averaged about it. d33f = e33/C33 and e31f = e31 − e33·C13/C33 are a clamped film's, kt² = e33²/(e33² + ε₀·ε33·C33), and the sound speed is the longitudinal one at open circuit. The effective polar frequency is that at which one vibration with all the Born charges' strength would give the ions' part of the permittivity. The shifts are means along axis 3, for a field or a strain along it, and linearity is tested only there. Coordinations are Hoppe's effective ones.", "known_errors": ["Mean errors of r²SCAN+rVV10 against measurements at room temperature, with marks that were set beforehand: undoped wurtzites' stiffness, 5% on 15 values (mark 10%); undoped wurtzites' piezoelectric constants, 17% on 6 values (mark 20%); undoped wurtzites' static permittivity, 8% on 5 values (mark 15%); AlScN's stiffness, 5% on 14 values (mark 10%) and 8% on 6 changes with doping (mark 50%); AlScN's piezoelectric constants e, 10% on 11 values (mark 20%) and 22% on 2 changes with doping (mark 50%); AlScN's piezoelectric constants d, 13% on 7 values (mark 30%); d33 in wurtzite alloys other than AlScN, 57% on 4 values (mark 30%), which misses; their gain in d33, 37% on 6 changes with doping (mark 50%); AlN alloys' coupling, 36% on 7 values (mark 30%) and 65% on 2 changes with doping (mark 50%), which misses; AlN alloys' sound speed, 6% on 5 values (mark 7%) and 20% on 3 changes with doping (mark 50%); AlN alloys' static permittivity, 19% on 8 values (mark 20%); wurtzites' optical permittivity, 12% on 11 values (mark 10%) and 37% on 5 changes with doping (mark 50%), which misses.", "For AlN and its alloys alone, the sizes were off by these amounts: static permittivity −35 to +15% (9 values); constants e −13 to +24% (14 values); constants d −22 to +28% (9 values); coupling −4 to +94% (7 values); stiffness −16 to +14% (19 values); optical permittivity −6 to −3% (3 values).", "Most alloys' measured values are films' or resonators', and laboratories differ by up to about half, so that error may not all be the method's. Strained films, GaN's piezoelectric constants and hosts other than AlN, GaN and ZnO weren't checked against measurements.", "Against denser k-meshes, in three alloys, the semilocal permittivities, stiffnesses and e33 moved by 0.2% at most, and the shears' e by under 2%.", "In 8 polar cells VASP, along our DFT code's patterns of shifts, differed on average by 12.6% in the ions' part of ε33, 1.2% in e33 and 0.3% in C33.", "In 12 nitride alloys, the standard deviation between two or three quasi-random arrangements was 0 to 8% in e33, 1 to 12% in d33f and 0 to 5% in ε33."], "doubts": ["Some of these results are doubtful; see the notes after them."], "phases": {"wurtzite": {"static_permittivity_33": {"r²SCAN+rVV10": 14.5, "r²SCAN": 14.35, "PBEsol": 15.98, "LDA": 16.21, "HSE06": 14.27}, "static_permittivity_11": {"r²SCAN+rVV10": 9.8, "r²SCAN": 9.84, "PBEsol": 10.39, "LDA": 10.22, "HSE06": 9.57}, "optical_permittivity_33": {"r²SCAN+rVV10": 5.42, "r²SCAN": 5.39, "PBEsol": 5.97, "LDA": 5.95, "HSE06": 5.12}, "optical_permittivity_11": {"r²SCAN+rVV10": 5.15, "r²SCAN": 5.12, "PBEsol": 5.61, "LDA": 5.59, "HSE06": 4.87}, "e33_C_per_m2": {"r²SCAN+rVV10": 3.03, "r²SCAN": 2.88, "PBEsol": 3.32, "LDA": 3.61, "HSE06": 3.02}, "e31_C_per_m2": {"r²SCAN+rVV10": -0.79, "r²SCAN": -0.74, "PBEsol": -0.83, "LDA": -0.9, "HSE06": -0.77}, "e15_C_per_m2": {"r²SCAN+rVV10": -0.19, "r²SCAN": -0.18, "PBEsol": -0.19, "LDA": -0.19, "HSE06": -0.18}, "d33_pm_per_V": {"r²SCAN+rVV10": 42.8, "r²SCAN": 37.4, "PBEsol": 69.2, "LDA": 86.8, "HSE06": 43.0}, "d31_pm_per_V": {"r²SCAN+rVV10": -14.7, "r²SCAN": -12.9, "PBEsol": -23.3, "LDA": -29.0, "HSE06": -14.7}, "d15_pm_per_V": {"r²SCAN+rVV10": -1.8, "r²SCAN": -1.7, "PBEsol": -1.8, "LDA": -1.7, "HSE06": -1.7}, "d33f_pm_per_V": {"r²SCAN+rVV10": 18.33, "r²SCAN": 16.97, "PBEsol": 23.79, "LDA": 26.08, "HSE06": 18.42}, "e31f_C_per_m2": {"r²SCAN+rVV10": -3.3, "r²SCAN": -3.03, "PBEsol": -4.06, "LDA": -4.69, "HSE06": -3.29}, "thickness_coupling_kt2_percent": {"r²SCAN+rVV10": 30.2, "r²SCAN": 27.8, "PBEsol": 35.9, "LDA": 39.6, "HSE06": 30.6}, "C33_GPa": {"r²SCAN+rVV10": 165, "r²SCAN": 170, "PBEsol": 140, "LDA": 139, "HSE06": 164}, "C11_GPa": {"r²SCAN+rVV10": 297, "r²SCAN": 295, "PBEsol": 283, "LDA": 297, "HSE06": 299}, "C12_GPa": {"r²SCAN+rVV10": 157, "r²SCAN": 152, "PBEsol": 156, "LDA": 169, "HSE06": 154}, "C13_GPa": {"r²SCAN+rVV10": 137, "r²SCAN": 134, "PBEsol": 136, "LDA": 145, "HSE06": 137}, "C44_GPa": {"r²SCAN+rVV10": 107, "r²SCAN": 105, "PBEsol": 103, "LDA": 111, "HSE06": 108}, "sound_speed_along_c_km_per_s": {"r²SCAN+rVV10": 8.31, "r²SCAN": 8.32, "PBEsol": 7.97, "LDA": 8.06, "HSE06": 8.31}, "gap_eV": {"r²SCAN+rVV10": 3.62, "r²SCAN": 3.7, "PBEsol": 3.03, "LDA": 2.84, "HSE06": 4.51}, "lattice_constants_A": {"r²SCAN+rVV10": [3.314, 4.95], "r²SCAN": [3.314, 4.978], "PBEsol": [3.325, 4.9], "LDA": [3.308, 4.815], "HSE06": [3.314, 4.956]}, "what_explains_them_in_r²SCAN+rVV10": {"c_over_a": 1.494, "mean_u": 0.4031, "least_and_most_buckling_of_a_column_A": [0.3, 0.59], "volume_per_cation_site_A3": 23.54, "density_g_per_cm3": 3.42, "by_element": {"Sc": {"coordination": 4.0, "bond_A": 2.079, "bader_charge_e": 1.88, "born_charge_11_33_e": [3.02, 3.26], "shift_against_N_pm_per_MV_per_cm": 0.5, "shift_against_N_pm_per_percent_of_strain": 2.41}, "Al": {"coordination": 4.0, "bond_A": 1.911, "bader_charge_e": 2.49, "born_charge_11_33_e": [2.67, 2.8], "shift_against_N_pm_per_MV_per_cm": 0.3, "shift_against_N_pm_per_percent_of_strain": 1.18}, "N": {"coordination": 3.8, "bond_A": 1.963, "bader_charge_e": -2.24, "born_charge_11_33_e": [-2.81, -2.99]}}, "largest_shear_stress_that_the_held_shape_leaves_GPa": 0.4, "effective_polar_frequency_11_33_per_cm": [603, 458], "ions'_part_of_the_permittivity_33": {"linear": 9.08, "between fields of ±1 MV/cm": 9.06}, "with_the_ions_clamped": {"e33_C_per_m2": -0.48, "C33_GPa": 339}, "ions'_part_of_e33_C_per_m2": {"linear": 3.5, "between strains of ±0.5%": 3.51}}}}, "changes": {"from": "AlN with Sc on 41.7% of the cation sites, stress-free", "the wurtzite phase's static permittivity along c": {"r²SCAN+rVV10": 0.43, "r²SCAN": 0.49, "PBEsol": 0.56, "LDA": 0.47, "HSE06": 0.45, "methods_agree_on_the_sign": "yes"}, "the wurtzite phase's e33, in C/m²": {"r²SCAN+rVV10": 0.15, "r²SCAN": 0.19, "PBEsol": 0.15, "LDA": 0.09, "HSE06": 0.16, "methods_agree_on_the_sign": "yes"}, "the wurtzite phase's d33 with its plane clamped, in pm/V": {"r²SCAN+rVV10": 1.18, "r²SCAN": 1.69, "PBEsol": 1.41, "LDA": 0.15, "HSE06": 1.45, "methods_agree_on_the_sign": "yes"}, "the wurtzite phase's thickness coupling kt², in %": {"r²SCAN+rVV10": 1.8, "r²SCAN": 2.7, "PBEsol": 1.7, "LDA": 0.0, "HSE06": 2.2, "methods_agree_on_the_sign": "too close to tell"}, "the wurtzite phase's C33, in GPa": {"r²SCAN+rVV10": -3, "r²SCAN": -6, "PBEsol": -2, "LDA": 3, "HSE06": -5, "methods_agree_on_the_sign": "no"}}, "r²SCAN+rVV10_structure_of_the_wurtzite_phase": {"cell_A": [[9.942, 0.0, 0.0], [0.0, 11.479, 0.0], [0.0, 0.0, 9.9]], "fractional_positions": {"Sc": "0.0064 0.0043 0.9983; 0.0094 0.1696 0.7349; 0.0009 0.5025 0.9881; 0.3312 0.9957 0.9964; 0.4991 0.2514 0.9808; 0.3264 0.1713 0.2395; 0.4931 0.4254 0.2573; 0.3223 0.0075 0.4941; 0.3245 0.5034 0.9926; 0.5028 0.7503 0.0026; 0.4933 0.7383 0.4856; 0.4968 0.9170 0.7377; 0.6658 0.1706 0.2428; 0.8407 0.4182 0.2473; 0.6738 0.0019 0.4847; 0.6720 0.1700 0.7428; 0.6694 0.5012 0.9905; 0.8429 0.9099 0.2392; 0.6713 0.6629 0.7338; 0.8389 0.9077 0.7527", "Al": "0.1557 0.2563 0.0053; 0.0070 0.1685 0.2608; 0.1620 0.4238 0.2581; 0.0035 0.9920 0.5027; 0.1698 0.2595 0.5008; 0.1675 0.4175 0.7488; 0.1606 0.7516 0.0037; 0.0049 0.6634 0.2558; 0.1670 0.9104 0.2584; 0.0007 0.5017 0.5094; 0.1592 0.7443 0.5037; 0.0070 0.6683 0.7521; 0.1671 0.9094 0.7499; 0.4945 0.2598 0.5134; 0.3221 0.1736 0.7568; 0.4930 0.4204 0.7439; 0.3192 0.6658 0.2562; 0.4941 0.9098 0.2626; 0.3229 0.5016 0.5094; 0.3238 0.6680 0.7522; 0.6688 0.9964 0.0133; 0.8424 0.2436 0.0046; 0.8371 0.2571 0.5025; 0.8375 0.4138 0.7529; 0.8377 0.7464 0.0084; 0.6738 0.6625 0.2631; 0.6734 0.4929 0.5096; 0.8465 0.7422 0.4994", "N": "0.0221 0.0091 0.2076; 0.1515 0.2651 0.1994; 0.0038 0.1656 0.4584; 0.1615 0.4200 0.4525; 0.0122 0.9908 0.6965; 0.1797 0.2632 0.6894; 0.0027 0.1770 0.9450; 0.1635 0.4064 0.9366; 0.0126 0.5085 0.1984; 0.1615 0.7516 0.1978; 0.0033 0.6600 0.4478; 0.1555 0.9040 0.4488; 0.0020 0.5021 0.7068; 0.1664 0.7478 0.6943; 0.9998 0.6812 0.9426; 0.1658 0.9036 0.9396; 0.3320 0.9855 0.2152; 0.4971 0.2584 0.1882; 0.3340 0.1873 0.4490; 0.4963 0.4245 0.4717; 0.3176 0.0109 0.7095; 0.4848 0.2547 0.7115; 0.3118 0.1721 0.9539; 0.4964 0.4238 0.9355; 0.3167 0.5082 0.2034; 0.4986 0.7434 0.2268; 0.3103 0.6570 0.4463; 0.4950 0.9158 0.4574; 0.3267 0.5048 0.7032; 0.4850 0.7398 0.6986; 0.3188 0.6777 0.9438; 0.5138 0.9230 0.9499; 0.6538 0.9899 0.2136; 0.8499 0.2415 0.1979; 0.6643 0.1878 0.4617; 0.8397 0.4187 0.4582; 0.6738 0.9985 0.6913; 0.8403 0.2620 0.6906; 0.6841 0.1559 0.9626; 0.8343 0.4002 0.9472; 0.6660 0.5092 0.2015; 0.8374 0.7316 0.2012; 0.6843 0.6555 0.4590; 0.8491 0.9050 0.4519; 0.6691 0.4835 0.7032; 0.8522 0.7396 0.6878; 0.6819 0.6749 0.9432; 0.8276 0.9102 0.9772"}}, "notes_on_the_results": {"doubts": ["The wurtzite phase's softest strain has a modulus of 66 GPa in r²SCAN+rVV10, 69 GPa in r²SCAN, 45 GPa in PBEsol, 39 GPa in LDA and 66 GPa in HSE06, so the constants d that involve it are uncertain."]}, "run_times": ["one phase's search with PET-MAD, and its r²SCAN+rVV10 relaxations in our DFT code (96 atoms): 169 s on 4 vCPUs (AMD EPYC).", "one phase's search with PET-MAD, and its r²SCAN+rVV10 relaxations in our DFT code (96 atoms): 242 s on 8 vCPUs (AMD EPYC).", "r²SCAN+rVV10 relaxations and responses to fields and strains, for 1 phase, in our DFT code (96 atoms): 974 s on 8 vCPUs (AMD EPYC).", "the phases relaxed again in r²SCAN, in our DFT code, with steps from PET-MAD (96 atoms): 62 s on 4 vCPUs (AMD EPYC).", "r²SCAN relaxations and responses to fields and strains, for 1 phase, in our DFT code (96 atoms): 775 s on 8 vCPUs (AMD EPYC).", "the phases relaxed again in PBEsol, in our DFT code, with steps from PET-MAD (96 atoms): 57 s on 4 vCPUs (AMD EPYC).", "PBEsol relaxations and responses to fields and strains, for 1 phase, in our DFT code (96 atoms): 582 s on 8 vCPUs (AMD EPYC).", "the phases relaxed again in LDA, in our DFT code, with steps from PET-MAD (96 atoms): 55 s on 4 vCPUs (AMD EPYC).", "LDA relaxations and responses to fields and strains, for 1 phase, in our DFT code (96 atoms): 400 s on 8 vCPUs (AMD EPYC).", "HSE06 relaxations and responses to fields and strains, for 1 phase, in our DFT code (96 atoms): 152 s on one H100."]}